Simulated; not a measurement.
{"formula": "Ca2Y2Pd3", "space_group": "R-3m", "property": "relaxed structure and formation energy", "method": {"name": "r²SCAN", "program": "dft", "known_error": "On alloys and other crystals with few anions or none in our tests, it missed measured formation enthalpies by 0.05 eV per atom and volumes by 1.5% on average. Its competing phases and elements may have used any of our builds. Put on one zero, their energies agreed within 0.13 meV per atom in nine of ten, but about one magnetic run in fifty ended in another state."}, "notes": ["A learned potential took the relaxation's first steps, and DFT finished it. No distortion of lower symmetry was looked for, except any that an order of spins or orbitals brings, so the crystal may be unstable against one.", "The hull is built from a list of measured and predicted phases of these elements, in the same method. Most of those were relaxed by a learned potential and then loosely by DFT, which in a few left the potential's cell as it was.", "In our tests the cohesive energies of 22 transition metals missed by 0.4 eV per atom on average, and a compound carries its elements' errors in proportion.", "The states at the Fermi level are averaged over about 0.1 eV.", "A label such as Pd1 counts that element's sites, in the structure's order.", "The formation energy is relative to fcc Ca, hcp Y (ferromagnetic in r²SCAN, unlike the real metal; the moments lower that metal by about 40 meV per Y atom) and fcc Pd (ferromagnetic in r²SCAN, unlike the real metal; the moments lower that metal by about 10 meV per Pd atom).", "Our list of phases has no other structure of this formula, so none was compared."], "values": {"formation_energy_eV_per_atom": -0.704, "energy_above_hull_meV_per_atom": 55, "cohesive_energy_eV_per_atom": 4.23, "band_gap_eV": 0.0, "states_at_fermi_level_per_eV_per_atom": 0.81, "unenhanced_sommerfeld_coefficient_mJ_per_K2_per_mol_of_atoms": 1.91, "density_g_per_cm3": 5.61, "volume_Å3_per_atom": 24.42, "magnetic_order": "none", "dimensions_of_bonding": 3, "is_polar": false, "nearest_neighbours_Å": {"Y–Pd": 2.91, "Ca–Pd": 3.1}, "neighbours": {"Ca": "5 Pd (3 at 3.10, 1 at 3.12 and 1 at 3.27 Å), 3 Ca at 3.46 Å and 3 Y at 3.50 Å", "Y": "7 Pd (1 at 2.91, 3 at 2.94 and 3 at 3.01 Å), 3 Ca at 3.50 Å and 3 Y at 3.52 Å", "Pd1": "6 Y at 3.01 Å, 2 Ca at 3.12 Å and 6 Pd at 3.38 Å", "Pd2": "4 Y (1 at 2.91 and 3 at 2.94 Å), 4 Ca (3 at 3.10 and 1 at 3.27 Å) and 3 Pd at 3.38 Å"}, "lowest_mixture_of_other_formulas": [{"formula": "YPd", "space_group": "Cmcm", "share_of_atoms": 0.571, "formation_energy_eV_per_atom": -0.921, "structure_is_from": "the Materials Project"}, {"formula": "Ca7Pd3", "space_group": "Pnma", "share_of_atoms": 0.286, "formation_energy_eV_per_atom": -0.503, "structure_is_by_analogy": true}, {"formula": "Ca3Pd2", "space_group": "R-3", "share_of_atoms": 0.143, "formation_energy_eV_per_atom": -0.621, "structure_is_from": "the Materials Project"}], "energy_above_that_mixture_meV_per_atom": 55}, "structure": {"cell": {"a": 4.894, "c": 24.724}, "sites": [["Ca", "6c", 0, 0, 0.1262], ["Y", "6c", 0, 0, 0.3759], ["Pd", "3a", 0, 0, 0], ["Pd", "6c", 0, 0, 0.2583]], "relaxed_in": "r²SCAN", "before_relaxation": {"source": "a calculated one from the Alexandria database", "space_group": "R-3m", "cell": {"a": 4.936, "c": 24.706}, "sites": [["Ca", "6c", 0, 0, 0.1261], ["Y", "6c", 0, 0, 0.3756], ["Pd", "3a", 0, 0, 0], ["Pd", "6c", 0, 0, 0.2575]]}}, "notes_on_the_results": {"notes": ["No lower state came from starting with parallel spins. The relaxation ended with a net 0.09 μB in its cell of 7 atoms, which counts as only a trace, so the final run had no spin."]}, "run_times": {"relaxation_and_ground_state": ["The learned potential PET-MAD, first guess at the structure, which DFT may not use (7 atoms): 14 s on 4 vCPUs (AMD EPYC).", "r²SCAN single point, 5 runs (7 atoms): from 6 s (196 k-points, light settings) to 13 s (196 k-points, spin-polarised, light settings) on 4 vCPUs (AMD EPYC), summing to 47 s.", "r²SCAN relaxation (7 atoms, 256 k-points, spin-polarised, 5 steps): 15 s on 16 vCPUs (AMD EPYC).", "r²SCAN single point with band energies (7 atoms, 256 k-points, bands at 150 k-points): 17 s on 4 vCPUs (AMD EPYC).", "Together these used 9.2 vCPU-minutes."]}}